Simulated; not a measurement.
{"pair": "Fe–Tl", "atomic_numbers": [26, 81], "series": ["Short-range repulsion between Fe and another atom", "Short-range repulsion between Tl and another atom"], "about": "The energy of two neutral atoms as they're pushed together, over that of the separate atoms in the same method. It sets how an ion scatters and slows in plasma etching, sputtering and implantation. Each value is that of the lowest electronic state found with the nuclei at rest. A real collision can be too fast to stay in that state, and can eject electrons, and in a solid the neighbours change the last few eV.", "method": "All-electron calculations in PySCF, spin-unrestricted, with scalar relativity (spin-free X2C), Gaussian nuclei, density fitting and no spin–orbit coupling. The basis is Dyall's uncontracted all-electron triple-zeta one, to which we added even-tempered diffuse functions, and d and f functions in its gaps. It has no counterpoise correction. Of the functionals, r²SCAN is the main one, and only ωB97M-V has a term for dispersion.", "search": "At each distance r²SCAN searched the spins and the numbers of filled σ, π, δ and φ orbitals, in the like double-zeta basis, with real orbitals and the symmetry C2v. It moved one electron at a time, tried the neighbouring distances' configurations and orbitals, and tried opposite spins on the two atoms. The other methods ranked up to twelve of its configurations within 2 eV of its lowest, in that basis. Its own lowest few and each of theirs were then run in the triple-zeta basis, where each method gives its lowest. They all start from r²SCAN's orbitals, so they can miss a state that it puts higher or lacks, as where Hartree–Fock would part the two spins further, or slide into another of the same symmetry. No solution's stability was tested, so one may be a saddle point, and too high. For each free atom, up to eight within 2 eV were run in every method. A d-block atom was also run from every high-spin filling of its s and d orbitals, and of their hybrids. Under about 100 eV, Hartree–Fock then made a like search of its own for the pair, and gives the lower of its two results. MP2 and CCSD(T) weren't run on that search's states.", "correlated_methods": "CCSD(T) is unrestricted MP2 in the triple-zeta basis, plus the difference between CCSD(T) and MP2 in the double-zeta one, without its highest empty orbitals. For the pair it's the lowest over the configurations that are lowest in r²SCAN, ωB97M-V or MP2. A run with an amplitude over 0.6 has broken down, and isn't counted, for the pair or for an atom. CCSD(T) also needs the same Hartree–Fock determinant in both bases. So under 100 eV it isn't given where a jump in the difference between their MP2 correlation energies suggests otherwise, as at about 0.2% of points. MP2 and CCSD(T) correlate the outer 21 of the 107 electrons, and are given only at distances where a gap still lies between those and the rest. In MP2 tests of four heavy pairs that freeze shallow shells, that raised the repulsion by up to 4% at 20 to 110 eV, and by up to 16% at a few eV.", "formulas": "ZBL, Kr–C and Molière aren't calculations of this pair. They're the general screened Coulomb formulas that simulators of sputtering and implantation use, with the last two on Firsov's screening length, as in SDTrimSP's manual (Mutzke et al., report IPP 2019-02).", "numerical_checks": "A sample of 89 pairs was searched again, about twice as widely. Atoms with open d shells are the hardest to search, and there is one such atom in 39 of those pairs, and two in 14. Of the sample's 1845 distances, the second search was over 0.05 eV lower at 5 (at worst by 0.08 eV, for Mg–La at 2.2 Å, or 4% of its energy of 2.11 eV), and the first at 4 (at worst by 0.12 eV, for Br–Zr at 2 Å, or 7.1% of its energy of -1.67 eV). At 24 test geometries of 12 pairs, a much finer grid, exact integrals on the same density, and dropping fewer nearly dependent functions each moved r²SCAN's repulsion by at most 0.004 eV, and at most 0.7%.", "lab_check": "This sort of pair hasn't been checked against measurements, which we have only for pairs of noble gases. Pairs of noble gases missed our check against 26 curves of 14 pairs, which were fitted to the scattering of fast beams between 1954 and 1974, and mostly come from one review (Leonas, Sov. Phys. Usp. 15, 266 (1973)). At the middles of those curves, from 0.4 to 78 eV, r²SCAN's closest approach is off by a mean 5.4% (the mark was 5%, the signed mean is +3.7% and the worst 13%), CCSD(T)'s by 5.4% and the ZBL formula's by 9.7%. In its changes between pairs, of a mean 0.61 Å, r²SCAN is off by 21% (the mark was a third), with the right sign in 219 of the 222 over 0.1 Å.", "doubts": ["All the methods lack spin–orbit coupling, which is strong in Tl. In rough tests of six pairs with W, Pt, Pb or Bi (smeared r²SCAN without spin, in the double-zeta basis), it raised the repulsion by 8 to 48% at 2 to 5 eV, and moved it by up to 5% near 35 eV, and by at most 0.6% over 200 eV. So the last few eV are probably too low, and the free atom's spin needn't be the real one's.", "Some of these results are doubtful; see the notes after them."], "free_atoms_in_r²SCAN": {"Fe": {"spin": 4, "highest_filled_level_eV": -4.53}, "Tl": {"spin": 1, "highest_filled_level_eV": -2.89}}, "energies_eV": [{"distance_Å": 0.35, "r²SCAN": 7556.8, "LDA": 7537.5, "PBE0": 7551.7, "ωB97M-V": 7555.9, "Hartree–Fock": 7563.1, "MP2": 7559.1, "ZBL": 8230.8, "Kr–C": 7486.3, "Molière": 8453.6}, {"distance_Å": 0.4, "r²SCAN": 5146.2, "LDA": 5130.8, "PBE0": 5142.5, "ωB97M-V": 5145.9, "Hartree–Fock": 5151.0, "ZBL": 5685.0, "Kr–C": 5129.1, "Molière": 6056.9}, {"distance_Å": 0.45, "r²SCAN": 3631.7, "LDA": 3618.8, "PBE0": 3629.0, "ωB97M-V": 3632.0, "Hartree–Fock": 3636.7, "ZBL": 4037.1, "Kr–C": 3608.3, "Molière": 4432.9}, {"distance_Å": 0.5, "r²SCAN": 2628.6, "LDA": 2617.4, "PBE0": 2626.6, "ωB97M-V": 2629.4, "Hartree–Fock": 2634.5, "ZBL": 2932.2, "Kr–C": 2594.6, "Molière": 3295.4}, {"distance_Å": 0.6, "r²SCAN": 1414.1, "LDA": 1405.6, "PBE0": 1412.9, "ωB97M-V": 1415.1, "Hartree–Fock": 1419.9, "ZBL": 1630.2, "Kr–C": 1413.7, "Molière": 1882.5}, {"distance_Å": 0.7, "r²SCAN": 785.5, "LDA": 779.2, "PBE0": 784.9, "ωB97M-V": 786.6, "Hartree–Fock": 790.9, "ZBL": 955.3, "Kr–C": 812.2, "Molière": 1109.0}, {"distance_Å": 0.8, "r²SCAN": 460.6, "LDA": 455.4, "PBE0": 460.4, "ωB97M-V": 461.7, "Hartree–Fock": 466.7, "MP2": 461.6, "CCSD(T)": 462.4, "ZBL": 582.1, "Kr–C": 484.9, "Molière": 667.5}, {"distance_Å": 0.9, "r²SCAN": 284.3, "LDA": 279.6, "PBE0": 284.4, "ωB97M-V": 285.4, "Hartree–Fock": 291.2, "MP2": 285.5, "CCSD(T)": 286.5, "ZBL": 365.9, "Kr–C": 297.8, "Molière": 408.3}, {"distance_Å": 1.0, "r²SCAN": 181.7, "LDA": 177.6, "PBE0": 182.1, "ωB97M-V": 183.1, "Hartree–Fock": 188.1, "MP2": 182.5, "CCSD(T)": 184.0, "ZBL": 235.9, "Kr–C": 186.6, "Molière": 252.9}, {"distance_Å": 1.1, "r²SCAN": 117.9, "LDA": 114.7, "PBE0": 118.4, "ωB97M-V": 119.3, "Hartree–Fock": 124.5, "MP2": 118.6, "CCSD(T)": 120.1, "ZBL": 155.6, "Kr–C": 118.8, "Molière": 158.2}, {"distance_Å": 1.2, "r²SCAN": 77.77, "LDA": 74.92, "PBE0": 78.43, "ωB97M-V": 79.2, "Hartree–Fock": 84.36, "MP2": 78.5, "CCSD(T)": 79.81, "ZBL": 104.7, "Kr–C": 76.54, "Molière": 99.79}, {"distance_Å": 1.3, "r²SCAN": 51.65, "LDA": 48.36, "PBE0": 52.47, "ωB97M-V": 53.02, "Hartree–Fock": 57.25, "MP2": 52.72, "CCSD(T)": 53.76, "ZBL": 71.74, "Kr–C": 49.77, "Molière": 63.39}, {"distance_Å": 1.4, "r²SCAN": 33.8, "LDA": 31.06, "PBE0": 34.74, "ωB97M-V": 35.19, "Hartree–Fock": 38.72, "MP2": 35.29, "CCSD(T)": 35.52, "ZBL": 49.98, "Kr–C": 32.6, "Molière": 40.51}, {"distance_Å": 1.5, "r²SCAN": 21.78, "LDA": 19.37, "PBE0": 22.7, "ωB97M-V": 23.09, "Hartree–Fock": 26.48, "MP2": 23.53, "CCSD(T)": 23.25, "ZBL": 35.35, "Kr–C": 21.48, "Molière": 26.02}, {"distance_Å": 1.6, "r²SCAN": 13.83, "LDA": 11.81, "PBE0": 14.74, "ωB97M-V": 15.16, "Hartree–Fock": 18.15, "MP2": 15.33, "CCSD(T)": 15.22, "ZBL": 25.35, "Kr–C": 14.23, "Molière": 16.79}, {"distance_Å": 1.8, "r²SCAN": 5.07, "LDA": 3.39, "PBE0": 5.759, "ωB97M-V": 6.104, "Hartree–Fock": 8.511, "MP2": 5.96, "CCSD(T)": 6.059, "ZBL": 13.51, "Kr–C": 6.32, "Molière": 7.066}, {"distance_Å": 2.0, "r²SCAN": 1.039, "LDA": -0.249, "PBE0": 1.591, "ωB97M-V": 1.928, "Hartree–Fock": 4.1, "MP2": 2.152, "CCSD(T)": 2.054, "ZBL": 7.487, "Kr–C": 2.844, "Molière": 3.012}, {"distance_Å": 2.2, "r²SCAN": -0.769, "LDA": -1.784, "PBE0": -0.238, "ωB97M-V": 0.109, "Hartree–Fock": 2.034, "MP2": 0.649, "CCSD(T)": 0.269, "ZBL": 4.276, "Kr–C": 1.293, "Molière": 1.297}, {"distance_Å": 2.4, "r²SCAN": -1.475, "LDA": -2.359, "PBE0": -0.964, "ωB97M-V": -0.603, "Hartree–Fock": 0.874, "MP2": 0.011, "CCSD(T)": -0.442, "ZBL": 2.499, "Kr–C": 0.593, "Molière": 0.563}], "closest_approach": {"about": "The turning point of a head-on collision with that energy in the centre-of-mass frame, by interpolating each method's energies.", "values": [{"energy_eV": 1, "distance_Å": {"r²SCAN": 2.003, "LDA": 1.91, "PBE0": 2.048, "ωB97M-V": 2.08, "Hartree–Fock": 2.37, "MP2": 2.14, "CCSD(T)": 2.096, "ZBL": 2.756, "Kr–C": 2.266, "Molière": 2.262}, "formulas'_errors_in_%_of_r²SCAN's_distance": {"ZBL": 37.6, "Kr–C": 13.1, "Molière": 12.9}, "of_the_methods_but_Hartree–Fock": {"spread_in_%_of_r²SCAN's_distance": 11.5, "against_ZBL": "all stop the atoms closer together"}}, {"energy_eV": 3, "distance_Å": {"r²SCAN": 1.883, "LDA": 1.815, "PBE0": 1.913, "ωB97M-V": 1.931, "Hartree–Fock": 2.091, "MP2": 1.937, "CCSD(T)": 1.936, "ZBL": 2.331, "Kr–C": 1.987, "Molière": 2.001}, "formulas'_errors_in_%_of_r²SCAN's_distance": {"ZBL": 23.8, "Kr–C": 5.5, "Molière": 6.3}, "of_the_methods_but_Hartree–Fock": {"spread_in_%_of_r²SCAN's_distance": 6.5, "against_ZBL": "all stop the atoms closer together"}}, {"energy_eV": 10, "distance_Å": {"r²SCAN": 1.669, "LDA": 1.631, "PBE0": 1.686, "ωB97M-V": 1.695, "Hartree–Fock": 1.757, "MP2": 1.692, "CCSD(T)": 1.694, "ZBL": 1.9, "Kr–C": 1.686, "Molière": 1.719}, "formulas'_errors_in_%_of_r²SCAN's_distance": {"ZBL": 13.9, "Kr–C": 1.1, "Molière": 3.0}, "of_the_methods_but_Hartree–Fock": {"spread_in_%_of_r²SCAN's_distance": 3.8, "against_ZBL": "all stop the atoms closer together"}}, {"energy_eV": 30, "distance_Å": {"r²SCAN": 1.428, "LDA": 1.408, "PBE0": 1.435, "ωB97M-V": 1.438, "Hartree–Fock": 1.467, "MP2": 1.44, "CCSD(T)": 1.44, "ZBL": 1.549, "Kr–C": 1.42, "Molière": 1.468}, "formulas'_errors_in_%_of_r²SCAN's_distance": {"ZBL": 8.5, "Kr–C": -0.5, "Molière": 2.8}, "of_the_methods_but_Hartree–Fock": {"spread_in_%_of_r²SCAN's_distance": 2.3, "against_ZBL": "all stop the atoms closer together"}}, {"energy_eV": 100, "distance_Å": {"r²SCAN": 1.139, "LDA": 1.132, "PBE0": 1.141, "ωB97M-V": 1.143, "Hartree–Fock": 1.156, "MP2": 1.141, "CCSD(T)": 1.144, "ZBL": 1.212, "Kr–C": 1.139, "Molière": 1.2}, "formulas'_errors_in_%_of_r²SCAN's_distance": {"ZBL": 6.4, "Kr–C": 0.0, "Molière": 5.3}, "of_the_methods_but_Hartree–Fock": {"spread_in_%_of_r²SCAN's_distance": 1.1, "against_ZBL": "all stop the atoms closer together"}}, {"energy_eV": 300, "distance_Å": {"r²SCAN": 0.888, "LDA": 0.885, "PBE0": 0.888, "ωB97M-V": 0.889, "Hartree–Fock": 0.893, "MP2": 0.889, "CCSD(T)": 0.89, "ZBL": 0.945, "Kr–C": 0.898, "Molière": 0.964}, "formulas'_errors_in_%_of_r²SCAN's_distance": {"ZBL": 6.3, "Kr–C": 1.1, "Molière": 8.5}, "of_the_methods_but_Hartree–Fock": {"spread_in_%_of_r²SCAN's_distance": 0.6, "against_ZBL": "all stop the atoms closer together"}}, {"energy_eV": 1000, "distance_Å": {"r²SCAN": 0.658, "LDA": 0.657, "PBE0": 0.658, "ωB97M-V": 0.658, "Hartree–Fock": 0.659, "ZBL": 0.691, "Kr–C": 0.662, "Molière": 0.72}, "formulas'_errors_in_%_of_r²SCAN's_distance": {"ZBL": 5.0, "Kr–C": 0.5, "Molière": 9.4}, "of_the_methods_but_Hartree–Fock": {"spread_in_%_of_r²SCAN's_distance": 0.2, "against_ZBL": "all stop the atoms closer together"}}, {"energy_eV": 3000, "distance_Å": {"r²SCAN": 0.4793, "LDA": 0.4787, "PBE0": 0.4792, "ωB97M-V": 0.4794, "Hartree–Fock": 0.4796, "ZBL": 0.4963, "Kr–C": 0.4776, "Molière": 0.516}, "formulas'_errors_in_%_of_r²SCAN's_distance": {"ZBL": 3.5, "Kr–C": -0.4, "Molière": 7.7}, "of_the_methods_but_Hartree–Fock": {"spread_in_%_of_r²SCAN's_distance": 0.1, "against_ZBL": "all stop the atoms closer together"}}]}, "momentum_transfer_cross_section": {"about": "The classical scattering integral of 1 − cos θ over the impact area, at that energy in the centre-of-mass frame, by our own quadrature. A calculated curve counts only where it's positive, so the pair's attraction is left out. The nuclear stopping is the energy that the moving atom loses to one at rest, integrated over the impact area, and so is that area times half its loss in a head-on collision. It's for the elements' mean masses, and leaves out electronic stopping.", "values": [{"energy_eV": 100, "area_Å²": {"r²SCAN": 4.74, "LDA": 4.66, "PBE0": 4.76, "ωB97M-V": 4.77, "MP2": 4.76, "CCSD(T)": 4.79, "ZBL": 5.34, "Kr–C": 4.66, "Molière": 5.1}, "formulas'_errors_in_%_of_r²SCAN's_area": {"ZBL": 12.6, "Kr–C": -1.7, "Molière": 7.5}, "nuclear_stopping": {"Fe on Tl": {"energy_in_the_laboratory_eV": 127, "eV_Å²": {"r²SCAN": 203.0, "ZBL": 229.0}}, "Tl on Fe": {"energy_in_the_laboratory_eV": 466, "eV_Å²": {"r²SCAN": 745.0, "ZBL": 839.0}}}}, {"energy_eV": 300, "area_Å²": {"r²SCAN": 2.96, "LDA": 2.93, "PBE0": 2.96, "ωB97M-V": 2.96, "MP2": 2.96, "CCSD(T)": 2.97, "ZBL": 3.31, "Kr–C": 2.98, "Molière": 3.38}, "formulas'_errors_in_%_of_r²SCAN's_area": {"ZBL": 12.0, "Kr–C": 0.9, "Molière": 14.5}, "nuclear_stopping": {"Fe on Tl": {"energy_in_the_laboratory_eV": 382, "eV_Å²": {"r²SCAN": 381.0, "ZBL": 426.0}}, "Tl on Fe": {"energy_in_the_laboratory_eV": 1398, "eV_Å²": {"r²SCAN": 1390.0, "ZBL": 1560.0}}}}, {"energy_eV": 1000, "area_Å²": {"r²SCAN": 1.64, "LDA": 1.64, "PBE0": 1.64, "ωB97M-V": 1.64, "ZBL": 1.83, "Kr–C": 1.68, "Molière": 1.97}, "formulas'_errors_in_%_of_r²SCAN's_area": {"ZBL": 11.7, "Kr–C": 2.1, "Molière": 20.1}, "nuclear_stopping": {"Fe on Tl": {"energy_in_the_laboratory_eV": 1273, "eV_Å²": {"r²SCAN": 705.0, "ZBL": 787.0}}, "Tl on Fe": {"energy_in_the_laboratory_eV": 4660, "eV_Å²": {"r²SCAN": 2580.0, "ZBL": 2880.0}}}}, {"energy_eV": 3000, "area_Å²": {"r²SCAN": 0.91, "LDA": 0.907, "PBE0": 0.909, "ωB97M-V": 0.91, "ZBL": 0.984, "Kr–C": 0.908, "Molière": 1.08}, "formulas'_errors_in_%_of_r²SCAN's_area": {"ZBL": 8.2, "Kr–C": -0.2, "Molière": 18.2}, "nuclear_stopping": {"Fe on Tl": {"energy_in_the_laboratory_eV": 3820, "eV_Å²": {"r²SCAN": 1170.0, "ZBL": 1270.0}}, "Tl on Fe": {"energy_in_the_laboratory_eV": 13979, "eV_Å²": {"r²SCAN": 4290.0, "ZBL": 4640.0}}}}]}, "electronic_states": {"about": "In r²SCAN. The screening is the energy as a share of the bare nuclei's repulsion. The spin is the excess of electrons with one spin over those with the other, or 2S. Where S² is well over S(S + 1), the determinant mixes several spin states, and its spin needn't be the true ground state's. Other methods' spins are given where their lowest configuration's differs. A dipole is positive if the second atom's end is. The next configuration's energy is over the lowest's, and is given only where one that was run lies within 1 eV. It has to differ in its numbers of σ, π, δ or φ electrons, or of doubly filled orbitals.", "values": [{"distance_Å": 0.35, "screening": 0.0872, "electrons": "39 σ, 44 π, 20 δ, 4 φ", "spin": 1, "S²": 0.75, "highest_filled_level_eV": -2.21, "dipole_D": -1.09, "next_configuration_eV": 0.1, "starts_tried": 7}, {"distance_Å": 0.4, "screening": 0.0679, "electrons": "39 σ, 44 π, 20 δ, 4 φ", "spin": 1, "S²": 0.76, "highest_filled_level_eV": -2.55, "dipole_D": -0.02, "next_configuration_eV": 0.65, "starts_tried": 8}, {"distance_Å": 0.45, "screening": 0.0539, "electrons": "39 σ, 44 π, 20 δ, 4 φ", "spin": 1, "S²": 0.76, "highest_filled_level_eV": -3.29, "dipole_D": 1.09, "starts_tried": 6}, {"distance_Å": 0.5, "screening": 0.0433, "electrons": "39 σ, 44 π, 20 δ, 4 φ", "spin": 1, "S²": 0.75, "highest_filled_level_eV": -4.82, "dipole_D": 0.19, "starts_tried": 6}, {"distance_Å": 0.6, "screening": 0.028, "electrons": "39 σ, 44 π, 20 δ, 4 φ", "spin": 1, "S²": 0.76, "highest_filled_level_eV": -5.17, "dipole_D": 1.28, "starts_tried": 6}, {"distance_Å": 0.7, "screening": 0.0181, "electrons": "39 σ, 44 π, 20 δ, 4 φ", "spin": 1, "S²": 0.77, "highest_filled_level_eV": -4.76, "dipole_D": 2.17, "starts_tried": 7}, {"distance_Å": 0.8, "screening": 0.0122, "electrons": "39 σ, 44 π, 20 δ, 4 φ", "spin": 1, "S²": 0.78, "highest_filled_level_eV": -4.6, "dipole_D": 2.8, "starts_tried": 13}, {"distance_Å": 0.9, "screening": 0.00844, "electrons": "39 σ, 44 π, 20 δ, 4 φ", "spin": 1, "S²": 1.1, "highest_filled_level_eV": -4.59, "dipole_D": 3.19, "next_configuration_eV": 0.28, "starts_tried": 16}, {"distance_Å": 1.0, "screening": 0.00599, "electrons": "39 σ, 44 π, 20 δ, 4 φ", "spin": 5, "S²": 8.76, "highest_filled_level_eV": -5.2, "dipole_D": 0.0, "spin_in_other_methods": {"LDA": 1, "ωB97M-V": 1}, "next_configuration_eV": 0.27, "starts_tried": 20}, {"distance_Å": 1.1, "screening": 0.00427, "electrons": "39 σ, 44 π, 20 δ, 4 φ", "spin": 5, "S²": 8.76, "highest_filled_level_eV": -5.3, "dipole_D": 0.25, "next_configuration_eV": 0.97, "starts_tried": 16}, {"distance_Å": 1.2, "screening": 0.00308, "electrons": "39 σ, 44 π, 20 δ, 4 φ", "spin": 5, "S²": 8.76, "highest_filled_level_eV": -5.09, "dipole_D": -0.29, "spin_in_other_methods": {"LDA": 3}, "next_configuration_eV": 0.52, "starts_tried": 26}, {"distance_Å": 1.3, "screening": 0.00221, "electrons": "39 σ, 44 π, 20 δ, 4 φ", "spin": 1, "S²": 1.81, "highest_filled_level_eV": -4.32, "dipole_D": -1.81, "spin_in_other_methods": {"Hartree–Fock": 7, "MP2": 5, "CCSD(T)": 5}, "next_configuration_eV": 0.2, "starts_tried": 22}, {"distance_Å": 1.4, "screening": 0.00156, "electrons": "40 σ, 44 π, 19 δ, 4 φ", "spin": 1, "S²": 1.46, "highest_filled_level_eV": -4.18, "dipole_D": -0.92, "spin_in_other_methods": {"Hartree–Fock": 7, "MP2": 3}, "next_configuration_eV": 0.38, "starts_tried": 23}, {"distance_Å": 1.5, "screening": 0.00108, "electrons": "40 σ, 44 π, 19 δ, 4 φ", "spin": 1, "S²": 1.62, "highest_filled_level_eV": -4.13, "dipole_D": -0.65, "spin_in_other_methods": {"Hartree–Fock": 7, "MP2": 5}, "next_configuration_eV": 0.11, "starts_tried": 20}, {"distance_Å": 1.6, "screening": 0.00073, "electrons": "40 σ, 44 π, 19 δ, 4 φ", "spin": 3, "S²": 4.15, "highest_filled_level_eV": -4.22, "dipole_D": -0.1, "spin_in_other_methods": {"LDA": 1, "ωB97M-V": 1, "Hartree–Fock": 7, "CCSD(T)": 1}, "next_configuration_eV": 0.1, "starts_tried": 23}, {"distance_Å": 1.8, "screening": 0.000301, "electrons": "40 σ, 44 π, 19 δ, 4 φ", "spin": 3, "S²": 4.17, "highest_filled_level_eV": -3.59, "dipole_D": -0.16, "spin_in_other_methods": {"Hartree–Fock": 7, "MP2": 5}, "next_configuration_eV": 0.09, "starts_tried": 22}, {"distance_Å": 2.0, "screening": 6.85e-05, "electrons": "41 σ, 44 π, 18 δ, 4 φ", "spin": 3, "S²": 3.96, "highest_filled_level_eV": -4.12, "dipole_D": 0.29, "spin_in_other_methods": {"Hartree–Fock": 7, "MP2": 5}, "next_configuration_eV": 0.37, "starts_tried": 21}, {"distance_Å": 2.2, "screening": -5.58e-05, "electrons": "41 σ, 44 π, 18 δ, 4 φ", "spin": 3, "S²": 4.05, "highest_filled_level_eV": -4.21, "dipole_D": 0.03, "next_configuration_eV": 0.31, "starts_tried": 22}, {"distance_Å": 2.4, "screening": -0.000117, "electrons": "41 σ, 44 π, 18 δ, 4 φ", "spin": 3, "S²": 4.15, "highest_filled_level_eV": -4.26, "dipole_D": 0.07, "next_configuration_eV": 0.21, "starts_tried": 22}]}, "convergence_with_the_basis": [{"distance_Å": 0.5, "r²SCAN_eV": {"double_zeta": 2676.3, "triple_zeta": 2628.6, "quadruple_zeta": 2624.6}, "triple_over_quadruple_in_%": 0.2}, {"distance_Å": 0.9, "r²SCAN_eV": {"double_zeta": 290.4, "triple_zeta": 284.3, "quadruple_zeta": 283.0}, "triple_over_quadruple_in_%": 0.4}, {"distance_Å": 1.4, "r²SCAN_eV": {"double_zeta": 34.34, "triple_zeta": 33.8, "quadruple_zeta": 33.73}, "triple_over_quadruple_in_%": 0.2}, {"distance_Å": 1.8, "r²SCAN_eV": {"double_zeta": 5.174, "triple_zeta": 5.07, "quadruple_zeta": 5.05}, "triple_over_quadruple_in_%": 0.4}], "against_VASP": {"about": "How close VASP's PAW files can come. These are other runs than those above: r²SCAN without spin and with Fermi smearing of 0.3 eV, for the pair and its atoms, so that both codes treat spin and occupations alike. The values are free energies. VASP had its PBE-made files, a cubic box of 11 Å and the stated cutoff. Its error is against PySCF with all electrons, and includes those of its frozen cores, its overlapping spheres, its cutoff and its box, and that of PySCF's basis. The box's reached 3.5% in tests with Cs, at 3 eV. VASP's error is given as a percentage only where the all-electron repulsion is over 3 eV. A null is a run that didn't converge or finish, as VASP's may not where its spheres overlap far.", "values": [{"distance_Å": 1.0, "all_electrons_eV": 179.0, "VASP_eV": {"Fe and Tl at 400 eV": -6.506, "Fe_pv and Tl_d at 400 eV": 98.91, "Fe_sv_GW and Tl_sv_GW at 900 eV": 218.0}, "error_in_%": {"Fe and Tl at 400 eV": -103.6, "Fe_pv and Tl_d at 400 eV": -44.8, "Fe_sv_GW and Tl_sv_GW at 900 eV": 21.8}}, {"distance_Å": 1.1, "all_electrons_eV": 116.2, "VASP_eV": {"Fe and Tl at 400 eV": -8.921, "Fe_pv and Tl_d at 400 eV": 64.55, "Fe_sv_GW and Tl_sv_GW at 900 eV": 131.7}, "error_in_%": {"Fe and Tl at 400 eV": -107.7, "Fe_pv and Tl_d at 400 eV": -44.5, "Fe_sv_GW and Tl_sv_GW at 900 eV": 13.3}}, {"distance_Å": 1.2, "all_electrons_eV": 75.71, "VASP_eV": {"Fe and Tl at 400 eV": -8.107, "Fe_pv and Tl_d at 400 eV": 45.3, "Fe_sv_GW and Tl_sv_GW at 900 eV": 81.38}, "error_in_%": {"Fe and Tl at 400 eV": -110.7, "Fe_pv and Tl_d at 400 eV": -40.2, "Fe_sv_GW and Tl_sv_GW at 900 eV": 7.5}}, {"distance_Å": 1.3, "all_electrons_eV": 48.93, "VASP_eV": {"Fe and Tl at 400 eV": -5.907, "Fe_pv and Tl_d at 400 eV": 33.25, "Fe_sv_GW and Tl_sv_GW at 900 eV": 50.93}, "error_in_%": {"Fe and Tl at 400 eV": -112.1, "Fe_pv and Tl_d at 400 eV": -32.0, "Fe_sv_GW and Tl_sv_GW at 900 eV": 4.1}}, {"distance_Å": 1.4, "all_electrons_eV": 31.29, "VASP_eV": {"Fe and Tl at 400 eV": -3.512, "Fe_pv and Tl_d at 400 eV": 24.46, "Fe_sv_GW and Tl_sv_GW at 900 eV": 31.9}, "error_in_%": {"Fe and Tl at 400 eV": -111.2, "Fe_pv and Tl_d at 400 eV": -21.8, "Fe_sv_GW and Tl_sv_GW at 900 eV": 1.9}}, {"distance_Å": 1.5, "all_electrons_eV": 19.68, "VASP_eV": {"Fe and Tl at 400 eV": -1.584, "Fe_pv and Tl_d at 400 eV": 17.42, "Fe_sv_GW and Tl_sv_GW at 900 eV": 19.86}, "error_in_%": {"Fe and Tl at 400 eV": -108.0, "Fe_pv and Tl_d at 400 eV": -11.5, "Fe_sv_GW and Tl_sv_GW at 900 eV": 0.9}}, {"distance_Å": 1.6, "all_electrons_eV": 12.05, "VASP_eV": {"Fe and Tl at 400 eV": -0.38, "Fe_pv and Tl_d at 400 eV": 11.71, "Fe_sv_GW and Tl_sv_GW at 900 eV": 12.13}, "error_in_%": {"Fe and Tl at 400 eV": -103.2, "Fe_pv and Tl_d at 400 eV": -2.8, "Fe_sv_GW and Tl_sv_GW at 900 eV": 0.7}}, {"distance_Å": 1.8, "all_electrons_eV": null, "VASP_eV": {"Fe and Tl at 400 eV": 0.124, "Fe_pv and Tl_d at 400 eV": 3.969, "Fe_sv_GW and Tl_sv_GW at 900 eV": 3.755}}, {"distance_Å": 2.0, "all_electrons_eV": 0.132, "VASP_eV": {"Fe and Tl at 400 eV": -0.671, "Fe_pv and Tl_d at 400 eV": 0.232, "Fe_sv_GW and Tl_sv_GW at 900 eV": 0.154}}, {"distance_Å": 2.2, "all_electrons_eV": -1.33, "VASP_eV": {"Fe and Tl at 400 eV": -1.493, "Fe_pv and Tl_d at 400 eV": -1.284, "Fe_sv_GW and Tl_sv_GW at 900 eV": -1.312}}]}, "notes_on_the_results": {"doubts": ["CCSD(T) gave no result at 0.35 Å, as it or its Hartree–Fock run didn't converge, or its frozen orbitals had no gap above them in the smaller basis.", "At 0.9, 1.4, 1.5, 1.6, 1.8 Å a coupled-cluster amplitude is over 0.25, so one determinant describes the pair poorly, and MP2 and CCSD(T) are less sure there."]}, "run_times": ["a free atom's levels in PySCF, in r²SCAN and then Hartree–Fock, to choose its frozen core, 2 runs (1 atoms): 9 s each on 16 vCPUs (AMD EPYC).", "all-electron runs of a free atom in PySCF: a search of its configurations in r²SCAN, and then LDA, PBE0, ωB97M-V, Hartree–Fock, MP2 and CCSD(T), 2 runs (1 atoms): 54 to 88 s each on 16 vCPUs (AMD EPYC).", "all-electron runs of the pair at each distance in PySCF: a search of its configurations in r²SCAN, and then LDA, PBE0, ωB97M-V, Hartree–Fock, MP2 and CCSD(T) (2 atoms): 11,487 s on 32 vCPUs (AMD EPYC).", "a search of the pair's configurations, in all-electron Hartree–Fock in PySCF (2 atoms): 7,305 s on 32 vCPUs (Intel Xeon).", "all-electron runs of a free atom in PySCF, from each high-spin filling of its s and d orbitals: r²SCAN, LDA, PBE0, ωB97M-V, Hartree–Fock, MP2 and CCSD(T) (1 atoms): 106 s on 16 vCPUs (AMD EPYC).", "all-electron r²SCAN single points without spin in PySCF, of the pair and its atoms (2 atoms): 409 s on 16 vCPUs (AMD EPYC)."]}